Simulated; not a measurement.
{"formula": "Yb2VF8", "space_group": "P-1", "property": "magnetic ground state among collinear orders", "method": {"name": "r²SCAN+U (U = 1 eV on V)", "program": "dft", "known_error": "On oxides and halides with a U in our tests, it told rightly whether a magnet has a net moment or is an antiferromagnet in 158 of 184, missed measured ordered moments by 0.3 μB on average, and gave an order to 10 of 11 that really have none."}, "notes": ["The moments are spins alone, and a site's is that within a sphere whose radius is about 0.4 of its atom's shortest bond.", "The values with spin–orbit coupling rest on a further run, with no atom moved and the spins started along c. All the others leave it out.", "The crystal's structure is within 0.1 Å of space group C2/m.", "r²SCAN binds trivalent Yb too weakly, by about 0.6 eV for each Yb atom beyond its usual error, and divalent YbCl₂ by 0.4, in our tests against measurement. It also puts Yb's filled 4f levels too high, which narrows the gap of a compound of divalent Yb or closes it.", "With a U, an order of the d orbitals can distort a crystal far more than it really does."], "caution": "Some of these results are doubtful; see the notes after them.", "structure": {"cell": {"a": 4.522, "b": 5.877, "c": 5.975, "alpha": 73.72, "beta": 74.91, "gamma": 74.75}, "sites": [["Yb", "2i", 0.3722, 0.3296, 0.3333], ["V", "1a", 0, 0, 0], ["F", "2i", 0.1958, 0.5864, 0.5835], ["F", "2i", 0.2425, 0.1287, 0.1266], ["F", "2i", 0.2629, 0.6733, 0.0487], ["F", "2i", 0.2663, 0.0472, 0.6702]], "relaxed_in": "r²SCAN+U (U = 1 eV on V)", "starting_structure": "a guess, made by putting other elements into another crystal's structure, and relaxing or resizing it with learned potentials"}, "values": {"magnetic_order": "antiferromagnetic", "kind_of_order_is_decided_in_this_method": false, "net_moment_μB_per_formula_unit": 0.0, "site_moments_μB": {"Yb": [0.55, -0.55], "V": [1.57, -1.57]}, "with_spin_orbit": {"sizes_of_spin_moments_μB": {"Yb": 0.44, "V": 1.59}}, "without_it_on_the_same_k_points": {"sizes_of_spin_moments_μB": {"Yb": 0.55, "V": 1.57}}, "list_of_orders_from_another_structure_or_filling": [{"order": "V opposed to Yb (spins opposed in none of the V–V pairs at 4.53 Å, none at 5.93 Å and all of the V–Yb pairs at 3.47 Å)", "energy_meV_per_magnetic_atom": -25}, {"order": "spins opposed in all of the V–V pairs at 4.53 Å, all at 5.93 Å and half of the V–Yb pairs at 3.47 Å", "energy_meV_per_magnetic_atom": -19.1}, {"order": "the ground state's order (spins opposed in all of the V–V pairs at 4.53 Å, half at 5.93 Å and none of the V–Yb pairs at 3.47 Å)", "energy_meV_per_magnetic_atom": -17.6}, {"order": "parallel spins", "energy_meV_per_magnetic_atom": 0}]}, "ground_state": {"method": "r²SCAN+U", "program": "dft", "energy_above_hull_meV_per_atom": 0}, "notes_on_the_results": {"notes": ["By their coarse meshes of k-points, the list's energies can be several meV off.", "The crystal's relaxation began in space group C2/m with 11 atoms in the primitive cell, and didn't keep that symmetry.", "The magnetic order is undecided, since the lowest states are too close to rank with confidence. One of them has a net moment of 3.1 μB per formula unit, and the values are for another. V spins are opposed in all of the V–V pairs at 4.52 Å and in all at 5.88 Å. Yb spins are parallel out to 3.74 Å, and opposed in all of the Yb–Yb pairs at 3.81 Å and in all at 3.85 Å. The spins form (110) layers 1.1 to 1.5 Å apart, three up and three down.", "This is the lowest state found from 14 collinear starts. The list's distances and energies, per Yb or V atom, are from rougher runs with fewer k-points, on the structure to which parallel spins first relaxed. With the two compared states relaxed and with the full k-points, this state lies 1.4 meV per Yb or V atom below parallel spins. The order that is lowest in the list ends 3.0 meV per Yb or V atom above this one. It seems to lack the change of structure that this one has. So that difference may be no coupling of the spins, and the pattern of the opposed spins is in doubt. The list leaves out further states, from −14.9 up.", "Parallel spins gain 20 meV per Yb or V atom by a distortion that changes the crystal's symmetry, to which an opposed order led, and the comparison allows for that. Much of that gain may come from another filling of the f orbitals, and not from the atoms' moves.", "The list is from before parallel spins gained 20 meV per Yb or V atom, so its differences hold much of that gain, and aren't couplings of the spins.", "The electrons with a U may settle in several states, and this is the lowest that a search found in this cell. The orbitals with a U have less symmetry than the starting structure, and the atoms were free to follow.", "The ground state's Fermi level lies less than 0.1 eV above a gap of about 0.6 eV, with 2 electrons between them for every 22 atoms.", "The crystal comes out as a metal with its U, which suits insulators: a U favours moments, and an order of charges or orbitals that would open a gap can be missed."]}}